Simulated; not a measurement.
{"formula": "Rb3InS3", "space_group": "C2/m", "property": "infrared spectrum", "method": {"name": "r²SCAN+rVV10, from the harmonic vibrations at Γ and the Born charges, with the response to a field in r²SCAN", "program": "dft", "known_error": "In our tests of r²SCAN on 200 measured infrared and Raman lines of 41 crystals, half of the frequencies were within 1.6% and nine in ten within 7%, soft ones worst, but no intensity was compared with a measurement."}, "notes": ["By symmetry, the optical modes are 11Ag + 10Bg, seen in Raman spectra alone; and 7Au + 11Bu, seen in infrared spectra alone.", "Only a few kinds of bond are examined in naming a mode's motion, so it may also stretch others.", "The lines are at their harmonic, transverse frequencies. Stability away from Γ wasn't calculated. Intensities are areas, averaged over directions and for a mole of the formula as it's written. A relative one has the largest as 100, and is null where symmetry forbids the line. Brackets give the direction of the field that is absorbed. Only the main shares of the kinetic energy are given.", "The remaining notes are on the crystal's structure and ground state.", "The gap in r²SCAN+rVV10 is typically 20 to 30% too narrow, by our tests."], "caution": "Some of these results are doubtful; see the notes after them.", "values": {"infrared_active_lines": 18, "strongest_line_cm-1": 331, "its_intensity_km_per_mol": 269, "total_intensity_km_per_mol": 1323, "highest_polar_longitudinal_frequency_cm-1": 359, "lines": [{"frequency_cm-1": 41, "symmetry": "Bg", "relative_intensity": null, "raman_active": true, "kinetic_energy": "Rb 91%"}, {"frequency_cm-1": 49, "symmetry": "Bg", "relative_intensity": null, "raman_active": true, "kinetic_energy": "Rb 74%, S 26%"}, {"frequency_cm-1": 53, "symmetry": "Ag", "relative_intensity": null, "raman_active": true, "kinetic_energy": "Rb 45%, In 37%, S 18%"}, {"frequency_cm-1": 54, "symmetry": "Au (∥ b)", "relative_intensity": 6, "raman_active": false, "kinetic_energy": "Rb 66%, S 24%"}, {"frequency_cm-1": 57, "symmetry": "Bu (⊥ b)", "relative_intensity": 0, "raman_active": false, "kinetic_energy": "Rb 94%"}, {"frequency_cm-1": 59, "symmetry": "Bg", "relative_intensity": null, "raman_active": true, "kinetic_energy": "Rb 71%, In 15%"}, {"frequency_cm-1": 60, "symmetry": "Bu (⊥ b)", "relative_intensity": 2, "raman_active": false, "kinetic_energy": "Rb 96%"}, {"frequency_cm-1": 61, "symmetry": "Ag", "relative_intensity": null, "raman_active": true, "kinetic_energy": "Rb 97%"}, {"frequency_cm-1": 63, "symmetry": "Bg", "relative_intensity": null, "raman_active": true, "kinetic_energy": "Rb 75%, In 16%"}, {"frequency_cm-1": 65, "symmetry": "Au (∥ b)", "relative_intensity": 0, "raman_active": false, "kinetic_energy": "Rb 95%"}, {"frequency_cm-1": 71, "symmetry": "Bu (⊥ b)", "relative_intensity": 4, "raman_active": false, "kinetic_energy": "Rb 74%, In 20%"}, {"frequency_cm-1": 78, "symmetry": "Bu (⊥ b)", "relative_intensity": 1, "raman_active": false, "kinetic_energy": "Rb 72%, In 22%"}, {"frequency_cm-1": 78, "symmetry": "Bg", "relative_intensity": null, "raman_active": true, "kinetic_energy": "Rb 92%"}, {"frequency_cm-1": 79, "symmetry": "Ag", "relative_intensity": null, "raman_active": true, "kinetic_energy": "Rb 86%"}, {"frequency_cm-1": 81, "symmetry": "Ag", "relative_intensity": null, "raman_active": true, "kinetic_energy": "Rb 61%, In 29%"}, {"frequency_cm-1": 95, "symmetry": "Bg", "relative_intensity": null, "raman_active": true, "kinetic_energy": "S 67%, Rb 31%"}, {"frequency_cm-1": 96, "symmetry": "Au (∥ b)", "relative_intensity": 21, "raman_active": false, "kinetic_energy": "Rb 67%, S 20%"}, {"frequency_cm-1": 96, "symmetry": "Bu (⊥ b)", "relative_intensity": 18, "raman_active": false, "kinetic_energy": "Rb 74%"}, {"frequency_cm-1": 102, "symmetry": "Bg", "relative_intensity": null, "raman_active": true, "kinetic_energy": "Rb 51%, In 31%, S 18%"}, {"frequency_cm-1": 108, "symmetry": "Bu (⊥ b)", "relative_intensity": 8, "raman_active": false, "kinetic_energy": "Rb 63%, In 31%"}, {"frequency_cm-1": 111, "symmetry": "Ag", "relative_intensity": null, "raman_active": true, "kinetic_energy": "Rb 68%, In 21%"}, {"frequency_cm-1": 116, "symmetry": "Au (∥ b)", "relative_intensity": 0, "raman_active": false, "kinetic_energy": "S 88%", "motion": "bends In₂S₆ groups"}, {"frequency_cm-1": 124, "symmetry": "Au (∥ b)", "relative_intensity": 7, "raman_active": false, "kinetic_energy": "S 87%", "motion": "bends In₂S₆ groups"}, {"frequency_cm-1": 130, "symmetry": "Bg", "relative_intensity": null, "raman_active": true, "kinetic_energy": "S 91%", "motion": "bends In₂S₆ groups"}, {"frequency_cm-1": 134, "symmetry": "Ag", "relative_intensity": null, "raman_active": true, "kinetic_energy": "S 75%, In 23%", "motion": "bends In₂S₆ groups"}, {"frequency_cm-1": 140, "symmetry": "Bg", "relative_intensity": null, "raman_active": true, "kinetic_energy": "S 84%", "motion": "bends In₂S₆ groups"}, {"frequency_cm-1": 140, "symmetry": "Ag", "relative_intensity": null, "raman_active": true, "kinetic_energy": "Rb 40%, In 39%, S 21%"}, {"frequency_cm-1": 143, "symmetry": "Bu (⊥ b)", "relative_intensity": 40, "raman_active": false, "kinetic_energy": "S 83%", "motion": "bends In₂S₆ groups"}, {"frequency_cm-1": 155, "symmetry": "Bu (⊥ b)", "relative_intensity": 64, "raman_active": false, "kinetic_energy": "S 87%", "motion": "bends In₂S₆ groups"}, {"frequency_cm-1": 160, "symmetry": "Au (∥ b)", "relative_intensity": 30, "raman_active": false, "kinetic_energy": "S 80%, In 18%", "motion": "bends In₂S₆ groups"}, {"frequency_cm-1": 174, "symmetry": "Ag", "relative_intensity": null, "raman_active": true, "kinetic_energy": "S 88%", "motion": "bends In₂S₆ groups"}, {"frequency_cm-1": 246, "symmetry": "Ag", "relative_intensity": null, "raman_active": true, "kinetic_energy": "S 92%", "motion": "stretches In–S antisymmetrically"}, {"frequency_cm-1": 264, "symmetry": "Bu (⊥ b)", "relative_intensity": 87, "raman_active": false, "kinetic_energy": "S 78%, In 21%", "motion": "stretches In–S"}, {"frequency_cm-1": 278, "symmetry": "Bu (⊥ b)", "relative_intensity": 64, "raman_active": false, "kinetic_energy": "S 82%, In 17%", "motion": "stretches In–S"}, {"frequency_cm-1": 313, "symmetry": "Ag", "relative_intensity": null, "raman_active": true, "kinetic_energy": "S 93%", "motion": "stretches In–S symmetrically"}, {"frequency_cm-1": 326, "symmetry": "Bu (⊥ b)", "relative_intensity": 39, "raman_active": false, "kinetic_energy": "S 94%", "motion": "stretches In–S symmetrically"}, {"frequency_cm-1": 329, "symmetry": "Bg", "relative_intensity": null, "raman_active": true, "kinetic_energy": "S 78%, In 22%", "motion": "stretches In–S antisymmetrically"}, {"frequency_cm-1": 331, "symmetry": "Au (∥ b)", "relative_intensity": 100, "raman_active": false, "kinetic_energy": "S 78%, In 22%", "motion": "stretches In–S antisymmetrically"}, {"frequency_cm-1": 338, "symmetry": "Ag", "relative_intensity": null, "raman_active": true, "kinetic_energy": "S 89%", "motion": "stretches In–S symmetrically"}]}, "structure": {"cell": {"a": 8.958, "b": 13.479, "c": 7.861, "beta": 101.36}, "sites": [["Rb", "4g", 0, 0.1768, 0], ["Rb", "4h", 0, 0.2465, 0.5], ["Rb", "4i", 0.3887, 0, 0.1458], ["In", "4i", 0.176, 0, 0.6486], ["S", "4i", 0.1013, 0, 0.3213], ["S", "8j", 0.199, 0.351, 0.2228]], "relaxed_in": "r²SCAN+rVV10", "starting_structure": "a calculated one from the Materials Project"}, "ground_state": {"method": "r²SCAN+rVV10", "program": "dft", "energy_above_hull_meV_per_atom": 0, "magnetic_order": "none"}, "notes_on_the_results": {"notes": ["The second strongest line, at 264 cm⁻¹, is 87% as strong as the strongest, so a small error could make them change places.", "The Born charges, as means over directions and each element's atoms, are 1.16 for Rb, 2.22 for In and −1.90 for S. A line's dipole needn't follow from the mean Born charges, since their principal values run from 1.38 to 2.98 for In and from −2.56 to −1.35 for S."]}, "run_times": {"this_property": ["r²SCAN+rVV10 finite-difference Γ-point phonons with their ground state (14 atoms, 36 k-points): 2.0 min on 16 vCPUs (AMD EPYC).", "r²SCAN DFPT permittivity and Born charges with their ground state (14 atoms, 36 k-points, further k-points of its own for the field's response): 16 s on 16 vCPUs (AMD EPYC).", "Together these used 37 vCPU-minutes."]}}